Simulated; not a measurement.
{"property": "binding energies and charge levels of a defect pair", "host": "α-quartz SiO₂", "formula": "SiO2", "space_group": "P3_221", "defect": "Zr on a site of Si next to an interstitial O", "symbol": "Zr_Si–O_i", "method": "The defects' values and the gaps are calculated by DFT, and not measured. The main ones are the hybrid HSE06's, with PBE0's and r²SCAN's beside them where those were obtained. The program is the DFT code, a plane-wave PAW code, at 420 eV, with one mean-value k-point in each supercell. In every functional the cell is held at r²SCAN's lattice, and the host's sites and the distances between them are r²SCAN's. At each charge r²SCAN relaxed many starts in the small cell (sites, bonds made or broken, spins and random moves), and the best of those in the main cell. HSE06 then relaxed the best few at the charges that might be stable, with further starts where a carrier might settle on one atom. PBE0, whose gap is wider, relaxed HSE06's lowest states again. Charged cells have Kumagai and Oba's correction (Phys. Rev. B 89, 195205), by our own code, with the static permittivity. Band edges are the perfect crystal's in the same functional, a hybrid's from a coarse mesh plus r²SCAN's change to a fine one, and they aren't shifted to the measured gap. As a check of the size, r²SCAN's lowest structures were relaxed again in the large cell. There is no spin–orbit coupling, dispersion term or vibrational energy. Each run's spin is collinear and fixed. Open shells with no net spin were tried only on dangling bonds in a covalent crystal, or where some moments had turned over by themselves. Holes on separate anions were mostly tried only with parallel spins, so their net spin is undecided.", "known_error": "Against 60 measured levels of pairs, most of them in Si and none a deep one in an oxide, this method's HSE06 missed by 0.09 eV on average and by at most 0.42, so close levels or spins may be in the wrong order, and 14 of the 60 came out metastable or at or beyond a band's edge. Against 18 measured binding energies HSE06 missed by 0.21 eV on average and by at most 0.74, nearly always binding too strongly. Other functionals' values weren't checked against measurements. Levels in wide-gap oxides and nitrides are probably less sure, since they move with the share of exact exchange. The large cell moved about 95% of r²SCAN's levels and bindings by 0.09 eV or less, though it tends to move a layered host's further. Searching 61 defects again, with three times the random moves, found a lower state in HSE06 for 5 of them, by 0.2 to 0.5 eV, and at 7 of 183 stable charges.", "definitions": "The two parts are nearest neighbours of their kinds of site, and an interstitial lies beside its partner or on an atom beside it. A binding energy is the separate parts' energy less the pair's, so it's positive where they attract. At a fixed charge the parts share it in the cheapest way that their counted states allow, which may leave a hole (h⁺) or an electron (e⁻) to the crystal. At a given Fermi level each has its own stable charge, and electrons come and go at that level. A neutral defect is the lowest of its neutral state and its charged ones with their carriers given to the crystal, at the band's edge or self-trapped. Each charge has the lowest sites, shape and spin that were found for it, so a level may join states on unlike sites. Levels are thermodynamic. Stable charges, structures and unlabelled values are HSE06's. A level at or just beyond an edge is of a localised state, and may lie inside the real gap, above all where HSE06's is too narrow. Another functional's values are for the same charges, from its own valence band, and may lie outside its own gap. They're left out where no such state was obtained in it, or its lowest isn't counted. A state isn't counted if a carrier has over 30% of its weight spread on the far half of the atoms, so shallow, hydrogen-like levels are missing, and such a donor or acceptor shows as charged across the gap. Nor is one in which the host breaks down at an extreme charge, by joining its anions with more holes than the parts bring or by further atoms leaving their sites, though most that have a milder charge's shape do count, as do most pairs with v_O at +2. Such states weren't searched in full. A state's energy is its cell's less the perfect cell's, with its electrons exchanged at the valence band's top and no reservoir for its atoms. Its nearest atoms are in Å from its middle. An atom's moment is the spin in its share of the cell, which can be a neighbour's dangling bond's. A small v is a vacancy.", "notes_with_values_in_HSE06_unless_they_name_another_method": ["Some of these results are doubtful; see the notes after them."], "band_gap_eV": {"HSE06": 7.78, "PBE0": 8.55, "r2SCAN": 6.6}, "binding_energies": {"at_fixed_charge": [{"reaction": "Zr_Si(0) + O_i(+1) + h⁺ → Zr_Si–O_i(+2)", "doubt": "Undecided, since in HSE06 it would move by -0.5 eV with the rearranged states that aren't counted.", "binding_eV": {"HSE06": 1.78}}, {"reaction": "Zr_Si(0) + O_i(+1) → Zr_Si–O_i(+1)", "binding_eV": {"HSE06": 0.87, "PBE0": 0.88, "r2SCAN": 0.86, "r2SCAN_in_the_large_cell": 0.85}}, {"reaction": "Zr_Si(0) + O_i(0) → Zr_Si–O_i(0)", "binding_eV": {"HSE06": 0.39, "PBE0": 0.4, "r2SCAN": 0.45, "r2SCAN_in_the_large_cell": 0.43}}, {"reaction": "Zr_Si(0) + O_i(-1) → Zr_Si–O_i(-1)", "binding_eV": {"HSE06": 0.83, "PBE0": 0.84, "r2SCAN": 0.88, "r2SCAN_in_the_large_cell": 0.93}}, {"reaction": "Zr_Si(0) + O_i(-2) → Zr_Si–O_i(-2)", "binding_eV": {"HSE06": 1.13, "PBE0": 1.14, "r2SCAN": 1.21, "r2SCAN_in_the_large_cell": 1.12}}], "by_fermi_level_in_HSE06": [{"fermi_level": "the valence band's top", "reaction": "Zr_Si(0) + O_i(+1) → Zr_Si–O_i(+2) + e⁻", "doubt": "Undecided, since in HSE06 it would move by -0.5 eV with the rearranged states that aren't counted.", "binding_eV": {"HSE06": 1.78}}, {"fermi_level": "mid-gap", "reaction": "Zr_Si(0) + O_i(0) + e⁻ → Zr_Si–O_i(-1)", "binding_eV": {"HSE06": 0.59}}, {"fermi_level": "the conduction band's bottom", "reaction": "Zr_Si(-1) + O_i(-2) → Zr_Si–O_i(-2) + e⁻", "binding_eV": {"HSE06": 0.85}}], "between_neutral_defects_in_HSE06": {"binding_eV": {"HSE06": 0.39}, "with_their_carriers_in_the_crystal": []}}, "stable_charges_in_HSE06": [2, 1, 0, -1, -2], "charge_transition_levels": [{"transition": "(+2/+1)", "above_valence_band_eV": {"HSE06": 0.91, "PBE0": 1.3, "r2SCAN": 0.12, "r2SCAN_in_the_large_cell": 0.12}, "below_conduction_band_in_HSE06_eV": 6.87}, {"transition": "(+1/0)", "above_valence_band_eV": {"HSE06": 1.59, "PBE0": 1.99, "r2SCAN": 0.69, "r2SCAN_in_the_large_cell": 0.67}, "below_conduction_band_in_HSE06_eV": 6.19}, {"transition": "(0/-1)", "above_valence_band_eV": {"HSE06": 3.69, "PBE0": 4.09, "r2SCAN": 2.67, "r2SCAN_in_the_large_cell": 2.66}, "below_conduction_band_in_HSE06_eV": 4.09}, {"transition": "(-1/-2)", "above_valence_band_eV": {"HSE06": 4.26, "PBE0": 4.65, "r2SCAN": 3.46, "r2SCAN_in_the_large_cell": 3.65}, "below_conduction_band_in_HSE06_eV": 3.52}], "parts_alone": {"Zr_Si": {"stable_charges_in_HSE06": [0, -1], "charge_transition_levels": [{"transition": "(0/-1)", "above_valence_band_eV": {"HSE06": 7.5, "PBE0": 7.9, "r2SCAN": 6.55, "r2SCAN_in_the_large_cell": 6.57}, "below_conduction_band_in_HSE06_eV": 0.28}]}, "O_i": {"stable_charges_in_HSE06": [1, 0, -1, -2], "charge_transition_levels": [{"transition": "(+1/0)", "above_valence_band_eV": {"HSE06": 1.12, "PBE0": 1.51, "r2SCAN": 0.28, "r2SCAN_in_the_large_cell": 0.25}, "below_conduction_band_in_HSE06_eV": 6.67}, {"transition": "(0/-1)", "above_valence_band_eV": {"HSE06": 4.13, "PBE0": 4.53, "r2SCAN": 3.1, "r2SCAN_in_the_large_cell": 3.17}, "below_conduction_band_in_HSE06_eV": 3.65}, {"transition": "(-1/-2)", "above_valence_band_eV": {"HSE06": 4.56, "PBE0": 4.95, "r2SCAN": 3.79, "r2SCAN_in_the_large_cell": 3.83}, "below_conduction_band_in_HSE06_eV": 3.22}]}}, "states": [{"method": "HSE06", "charge": 2, "stable_for_fermi_levels_eV": [0.0, 0.91], "net_spin_μB": 2, "structure": "One Zr lies between the sites, with 5 O at 1.89 to 2.37 Å. One O lies between the sites, with 1 O at 1.20 Å. A 4-fold site of Si is empty, 1.59 Å from the Zr and 1.90 Å from the O. Those two atoms are 3.44 Å apart. Its largest moments, in μB, are 1.16 on O and 0.73 on O.", "energy_eV": {"HSE06": -4115.409}, "of_which_Kumagai_Oba_correction_eV": 1.704, "nearest_atoms": ["Zr -1.46 0.19 -0.80", "O 1.62 -0.06 0.74", "O 0.86 -0.78 1.32", "O 0.32 0.66 -1.42", "O -1.33 1.06 0.88", "O -1.10 -1.67 -0.49", "O -2.12 1.70 -2.33"]}, {"method": "HSE06", "charge": 1, "stable_for_fermi_levels_eV": [0.91, 1.59], "net_spin_μB": 1, "structure": "One Zr lies between the sites, with 6 O at 1.89 to 2.53 Å. One O lies 0.93 Å from a 2-fold site of O, with 1 O at 1.30 Å and 1 Zr at 2.32 Å. A 4-fold site of Si is empty, 1.34 Å from the Zr and 1.02 Å from the O. Those two atoms are 2.32 Å apart. Its largest moments, in μB, are 0.64 on O and 0.33 on O.", "energy_eV": {"HSE06": -4114.499}, "of_which_Kumagai_Oba_correction_eV": 0.51, "nearest_atoms": ["Zr -0.96 0.43 -0.62", "O 0.93 -0.43 0.44", "O 0.71 -0.75 1.68", "O -1.15 1.40 0.99", "O -1.28 -1.46 -0.56", "O 0.65 0.85 -1.61"], "next_state_found": {"method": "HSE06", "higher_by_eV": {"HSE06": 0.15}, "net_spin_μB": 1, "structure": "One Zr lies between the sites, with 5 O at 1.88 to 2.41 Å. One O lies between the sites, with 1 O at 1.32 Å. A 4-fold site of Si is empty, 1.48 Å from the Zr and 1.94 Å from the O. Those two atoms are 3.38 Å apart. Its largest moments, in μB, are 0.72 on O and 0.25 on O."}}, {"method": "HSE06", "charge": 0, "stable_for_fermi_levels_eV": [1.59, 3.69], "net_spin_μB": 0, "structure": "One O lies between the sites, with 1 O at 1.48 Å and 1 Zr at 2.03 Å. One Zr lies on a 4-fold site of Si, with 5 O at 1.93 to 2.16 Å. Those two atoms are 2.03 Å apart.", "energy_eV": {"HSE06": -4112.908}, "of_which_Kumagai_Oba_correction_eV": 0, "nearest_atoms": ["O -0.37 -0.94 0.05", "Zr 0.37 0.94 -0.05", "O -1.08 -0.29 -1.07", "O -0.76 2.31 0.70", "O 1.65 0.42 1.31", "O 1.46 1.59 -1.52"], "next_state_found": {"method": "HSE06", "higher_by_eV": {"HSE06": 0.11}, "net_spin_μB": 0, "structure": "One Zr lies on a 4-fold site of Si, with 5 O at 1.92 to 2.13 Å. One O lies between the sites, with 1 O at 1.50 Å, 1 Si at 1.96 Å and 1 Zr at 2.09 Å. Those two atoms are 2.09 Å apart."}}, {"method": "HSE06", "charge": -1, "stable_for_fermi_levels_eV": [3.69, 4.26], "net_spin_μB": 1, "structure": "One O lies between the sites, with 1 Si at 1.79 Å, 1 O at 2.04 Å and 1 Zr at 2.06 Å. One Zr lies on a 4-fold site of Si, with 5 O at 1.95 to 2.06 Å. One O lies between the sites, with 1 Si at 1.67 Å, 1 O at 2.04 Å and 1 Zr at 2.05 Å. A 2-fold site of O is empty, 1.20 Å from the O, 1.36 Å from the Zr and 1.03 Å from the O. Its largest moments, in μB, are 0.58 on O and 0.42 on O.", "energy_eV": {"HSE06": -4109.214}, "of_which_Kumagai_Oba_correction_eV": 0.172, "nearest_atoms": ["O 0.26 -1.08 0.41", "Zr 0.64 0.95 0.46", "O -0.84 0.19 -0.74", "Si -0.27 -1.29 -1.28", "O 1.85 1.71 -0.87", "O -0.38 2.39 1.31", "O 1.94 0.49 1.88"], "next_state_found": {"method": "HSE06", "higher_by_eV": {"HSE06": 0.14}, "net_spin_μB": 1, "structure": "One O lies between the sites, with 1 Si at 1.58 Å and 1 Zr at 1.97 Å. One Zr lies 0.40 Å from a 4-fold site of Si, with 5 O at 1.95 to 2.15 Å. One O lies between the sites, with 1 Si at 1.85 Å, 1 Zr at 2.15 Å and 2 O at 2.24 to 2.39 Å. A 2-fold site of O is empty, 1.05 Å from the O, 1.33 Å from the Zr and 1.56 Å from the O. Its largest moments, in μB, are 0.82 on O and 0.10 on O."}}, {"method": "HSE06", "charge": -2, "stable_for_fermi_levels_eV": [4.26, 7.78], "net_spin_μB": 0, "structure": "One O lies between the sites, with 1 Si at 1.57 Å and 1 Zr at 2.02 Å. One O lies between the sites, with 2 Si at 1.62 to 1.64 Å. One Zr lies 0.55 Å from a 4-fold site of Si, with 5 O at 1.95 to 2.03 Å. One O lies between the sites, with 1 Si at 1.71 Å and 1 Zr at 1.95 Å. A 2-fold site of O is empty, 1.50 Å from the O, 1.07 Å from the O and 3.43 Å from the Zr. A 2-fold site of O is empty, 1.35 Å from the O, 3.50 Å from the O and 1.18 Å from the Zr. The two empty sites are 2.65 Å apart.", "energy_eV": {"HSE06": -4104.952}, "of_which_Kumagai_Oba_correction_eV": 1.035, "nearest_atoms": ["O -0.14 0.57 0.07", "O 0.90 1.32 -2.07", "Zr -1.20 -0.68 1.25", "O 0.44 -1.72 1.41", "Si 1.03 0.18 -0.90", "Si -0.51 1.86 -2.64", "Si 1.49 -2.26 2.64", "O -1.51 0.63 2.69", "O -2.38 -2.20 1.89", "O -2.67 -0.22 -0.09"], "next_state_found": {"method": "HSE06", "higher_by_eV": {"HSE06": 0.19}, "net_spin_μB": 0, "structure": "One Zr lies on a 4-fold site of Si, with 5 O at 1.97 to 2.10 Å. One O lies between the sites, with 2 Si at 1.78 to 1.83 Å, 1 Zr at 2.10 Å and 1 O at 2.24 Å. Those two atoms are 2.10 Å apart."}}], "search": {"charges_tried": [-4, -3, -2, -1, 0, 1, 2], "r2SCAN_relaxations_in_the_small_cell": 471, "r2SCAN_relaxations_in_the_main_cell": 61, "HSE06_relaxations": 32}, "host_crystal": {"lattice": "relaxed in r²SCAN", "primitive_cell_Å": ["4.9208 0.0000 0.0000", "-2.4604 4.2615 0.0000", "0.0000 0.0000 5.4165"], "atoms_Å": ["Si 2.3079 0.0000 3.6110", "Si -1.1539 1.9987 1.8055", "Si 1.3064 2.2628 0.0000", "O -1.0889 3.1153 2.9720", "O 0.3069 1.7608 1.1665", "O 0.7820 3.6469 4.7775", "O 3.2424 0.6146 2.4444", "O 1.3715 1.1462 4.2499", "O 2.7673 2.5007 0.6389"], "static_permittivity_in_r2SCAN_xx_yy_zz": [4.4, 4.4, 4.6], "supercells": {"small": {"atoms": 72, "nearest_image_Å": 10.1}, "main": {"atoms": 144, "nearest_image_Å": 13, "matrix": [[-2, 1, 0], [-2, -3, 0], [2, 1, 2]], "k_point": [0.23, -0.23, -0.25]}, "large": {"atoms": 288, "nearest_image_Å": 16.9}}}, "notes_on_the_results": {"notes_with_values_in_HSE06_unless_they_name_another_method": ["Zr_Si(-2) has a state in which atoms of the host have left their sites to take the further electrons, which isn't counted. It would lie under the more positive charges for a Fermi level above 7.19 eV.", "O_i(+2) has a state in which atoms of the host have joined or left their sites to take the further holes, which isn't counted. It would lie under the less positive charges for a Fermi level below 0.49 eV."]}, "run_times": ["search of many r²SCAN relaxations, four at a time, in the small cell, 11 runs (72 to 73 atoms): 691 to 1,986 s each on 16 vCPUs (AMD EPYC).", "r²SCAN relaxation, in the main cell, 62 runs: 29 to 260 s each on 8 vCPUs (AMD EPYC, Intel Xeon).", "HSE06 band edges, in the primitive cell (9 atoms): 14 s on 32 vCPUs (AMD EPYC).", "r²SCAN band edges, in the primitive cell, 2 runs (9 atoms): 5 to 16 s each on 32 vCPUs (AMD EPYC).", "HSE06 relaxation, in the main cell, 33 runs: 5 to 27 s each on one H100.", "r²SCAN relaxation, in the large cell: 27 s on 32 vCPUs (AMD EPYC).", "r²SCAN relaxation, in the large cell, 5 runs: 6 to 10 s each on one H100.", "PBE0 relaxation, in the main cell, 6 runs: 5 to 7 s each on one H100.", "PBE0 band edges, in the primitive cell (9 atoms): 12 s on 32 vCPUs (AMD EPYC)."]}